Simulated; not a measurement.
{"formula": "CsAuSeS2", "space_group": "C2/c", "property": "refractive index and optical absorption", "method": {"name": "r²SCAN+rVV10 by independent particles, moved to HSE06's gap, without excitons, local fields, phonons or spin–orbit coupling", "program": "dft", "known_error": "In our tests on 54 crystals with direct gaps over 1.2 eV, it missed the refractive index measured below the gap by 3% on average, while Abbe numbers were about a quarter too high, and absorption near the edge was often only half the measured."}, "notes": ["Local fields, which are strong in a molecule or a molecular ion, would lower the index most along its bonds, and can halve the birefringence. If p, d or f levels of Au form a band edge, spin–orbit coupling mixes them, which can brighten a weak or forbidden transition, though not one that parity forbids.", "The onsets share the error of HSE06's gap. In our tests on 150 semiconductors to which it gave 1 to 4 eV, HSE06 missed the measured gap by 0.3 eV on average, and was up to about 1 eV too narrow in ionic ones.", "Coordinates of k are in the reciprocal axes of the conventional cell.", "The remaining notes are on the crystal's structure and ground state.", "The gap in r²SCAN+rVV10 is typically 20 to 30% too narrow, by our tests."], "structure": {"cell": {"a": 6.321, "b": 13.432, "c": 7.375, "beta": 111.91}, "sites": [["Cs", "4e", 0, 0.1401, 0.25], ["Au", "4e", 0, 0.4181, 0.25], ["Se", "4e", 0, 0.8049, 0.25], ["S", "8f", 0.2222, 0.4077, 0.0655]], "relaxed_in": "r²SCAN+rVV10", "starting_structure": "a calculated one, made by putting other elements into a structure from the Materials Project or the Crystallography Open Database and relaxing it with the learned potential PET-OMat"}, "values": {"refractive_index_at_long_wavelengths": 2.36, "electronic_permittivity": 5.56, "refractive_index_at_589_nm": 2.54, "refractive_index_at_589_nm_by_polarisation": {"at 6° from c": 2.4, "along b": 2.43, "nearly perpendicular to the bc plane": 2.78}, "birefringence_at_long_wavelengths": 0.286, "birefringence_at_589_nm": 0.38, "abbe_number": null, "onset_of_direct_absorption_at_1_per_μm_eV": 2.73, "onset_above_band_gap_eV": 0.26, "onset_of_direct_absorption_at_10_per_μm_eV": 3.31, "direct_absorption_at_589_nm_per_μm": 0, "efficiency_of_an_ideal_solar_cell_0.5_μm_thick_by_direct_absorption_percent": 7.3}, "ground_state": {"method": "r²SCAN+rVV10", "program": "dft", "energy_above_hull_meV_per_atom": 7, "magnetic_order": "none"}, "notes_on_the_results": {"notes": ["Every transition is moved up by 0.67 eV, which makes the least direct gap 2.72 eV, as in HSE06. The band gap in HSE06 is 2.47 eV, and without phonons nothing is absorbed between the two.", "The transition across r²SCAN+rVV10's least direct gap, at the zone-boundary point k = (0, 1, 0), is weak: its Kane energy 2|p|²/m is 0.86 eV, as a mean over polarisations. The first transition at that point whose mean Kane energy is 1 eV or more lies 0.60 eV higher.", "The polarisations' onsets lie close together: their spread, from where one reaches 1 per μm to where all do, is 0.06 eV.", "Up to 10 eV, the mean ε₂, smoothed by 0.1 eV, has peaks of 6.6 at 4.1 eV, 5.8 at 4.8 eV, 6.7 at 6.8 eV and 6.0 at 7.5 eV.", "The mean index rises by 0.2080 from 656 to 486 nm, for an Abbe number of 7.4, which doesn't count, since the crystal absorbs at or near those wavelengths.", "Sunlight (AM1.5G) offers 6.6 mA/cm² above the band gap of 2.47 eV, of which a film 500 nm thick on a mirror, with no reflection at its front, absorbs 3.7 by direct transitions. With only the radiative loss of a perfect absorber with that gap, a film's efficiency would be 7.3%."]}, "run_times": {"this_property": ["HSE06 single point with band energies (10 atoms, 36 k-points, bands at 7 k-points): 26 s on 16 vCPUs (Intel Xeon).", "r²SCAN+rVV10 single point with independent-particle optics (10 atoms, 80 k-points, 108 bands, k·p interpolation between the k-points): 72 s on 4 vCPUs (Intel Xeon).", "r²SCAN+rVV10 single point with independent-particle optics (10 atoms, 80 k-points, 1 k-point for the optics, 19 empty bands): 41 s on 4 vCPUs (Intel Xeon).", "Together these used 14 vCPU-minutes."]}}